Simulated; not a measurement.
{"formula": "KNaThF6", "space_group": "P-3", "property": "elastic stiffness", "method": {"name": "r²SCAN, from the stresses under strains of about 1% with the atoms relaxed, at 0 K", "program": "dft", "known_error": "In our tests of r²SCAN on semiconductors and insulators without moments, the bulk modulus was typically 6% from the measured one (167 crystals), and the shear modulus 4%, mostly too high (57)."}, "notes": ["The constants are the independent ones, in Voigt's notation, with x along a and y in the plane of a and b.", "The first three moduli are a polycrystal's, as Hill's means of Reuss's and Voigt's bounds, and they give the sound speeds and the Debye temperature. The hydrostatic bulk modulus is a single crystal's, in the limit of zero pressure. The minimum conductivity is Cahill's estimate of what vibrations alone would carry in the same solid fully disordered, at high temperature, and isn't the crystal's.", "An elastically stable crystal can still have unstable vibrations.", "The values leave out spin–orbit coupling.", "The remaining notes are on the crystal's structure and ground state.", "The gap of a halide in r²SCAN is typically 25 to 35% too narrow, by our tests.", "With spin–orbit coupling a gap in r²SCAN is usually too narrow, so it needn't be nearer the real one than the gap without."], "values": {"bulk_modulus_GPa": 45.7, "shear_modulus_GPa": 19.8, "young_modulus_GPa": 51.8, "poisson_ratio": 0.31, "elastically_stable": true, "elastic_constants_GPa": {"C11": 79.1, "C12": 38.8, "C13": 28.2, "C33": 66.2, "C44": 18.6, "C14": 2.2, "C15": -2.4}, "density_g_per_cm3": 5.03, "hydrostatic_bulk_modulus_GPa": 45.2, "bulk_modulus_bounds_GPa": [45.2, 46.1], "shear_modulus_bounds_GPa": [19.5, 20.1], "universal_anisotropy_index": 0.18, "bulk_over_shear_modulus": 2.31, "young_moduli_along_x_y_z_GPa": [55.3, 55.3, 52.7], "linear_compressibilities_along_x_y_z_per_TPa": [6.11, 6.11, 9.9], "longitudinal_sound_speed_km_per_s": 3.78, "transverse_sound_speed_km_per_s": 1.98, "mean_sound_speed_km_per_s": 2.22, "debye_temperature_K": 268, "minimum_lattice_thermal_conductivity_W_per_m_K": 0.71}, "measured": ["Measured: density 4.987 g/cm³ (X-ray density, X-ray diffraction).", "Measured: density 4.985 g/cm³ (direct density measurement)."], "structure": {"cell": {"a": 6.288, "c": 7.864}, "sites": [["K", "2d", "1/3", "2/3", 0.1096], ["Na", "2c", 0, 0, 0.2657], ["Th", "2d", "1/3", "2/3", 0.6234], ["F", "6g", 0.0774, 0.3875, 0.4011], ["F", "6g", 0.1052, 0.381, 0.8247]], "relaxed_in": "r²SCAN", "starting_structure": "a measured one from the Crystallography Open Database"}, "ground_state": {"method": "r²SCAN", "program": "dft", "energy_above_hull_meV_per_atom": 0, "magnetic_order": "none"}, "run_times": {"this_property": ["r²SCAN relaxation in a fixed cell for the elastic constants, 5 runs (18 atoms, 81 k-points): from 8 s (2 steps) to 29 s (5 steps) on 16 vCPUs (AMD EPYC), summing to 1.8 min."]}}